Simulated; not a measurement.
{"formula": "Ba2RuN3", "space_group": "Cmce", "property": "Bader charges", "method": {"name": "r²SCAN, with Bader's analysis of the density", "program": "our DFT code", "known_error": "In our tests on over 100 crystals, our DFT code's and VASP's mean charges of an element differed by 0.01 e in the median, and by about 0.3 e at most, in perchlorates, where our DFT code's match a calculation with all the electrons."}, "notes": ["Sites are numbered by element in the order of the structure's list, and are given only where an element's atoms differ by 0.05 e or more.", "A Bader charge is not an oxidation state: in a salt it's usually smaller, and in an alloy it also counts how the atoms share the space.", "Our own script averages the atoms' charges, and gives any maximum of the density on a bond between two like atoms of a non-metal or metalloid to those atoms.", "Electrons between the atoms, as in an electride, count as an atom's unless the density has a maximum there."], "caution": "The crystal's structure or ground state is in some doubt; see the notes after the results.", "structure": {"cell": {"a": 5.94, "b": 11.766, "c": 13.012}, "sites": [["Ba", "8f", 0, 0.0628, 0.139], ["Ba", "8f", 0, 0.1389, 0.5811], ["Ru", "8f", 0, 0.2421, 0.3359], ["N", "8e", 0.25, 0.2675, 0.25], ["N", "8f", 0, 0.0864, 0.3687], ["N", "8f", 0, 0.1609, 0.949]], "relaxed_in": "r²SCAN", "starting_structure": "a calculated one from the Materials Project"}, "values": {"mean_charges_e": {"Ba": 1.38, "Ru": 1.27, "N": -1.34}, "charges_of_unlike_sites_e": {"N1": -1.23, "N2": -1.4, "N3": -1.4}, "mean_basin_volumes_Å3": {"Ba": 25.3, "Ru": 13.9, "N": 16.4}}, "ground_state": {"method": "r²SCAN", "program": "our DFT code", "energy_above_hull_meV_per_atom": 72, "magnetic_order": "ferromagnetic"}, "notes_on_the_results": {"notes": ["The remaining notes are on the crystal's structure and ground state.", "DFT often gives a metal weak moments that the real one lacks, so this one's may not be real."]}, "run_times": {"this_property": ["Our DFT code, r²SCAN single point with Bader charges (24 atoms, 288 k-points, spin-polarised): 84 s on 16 vCPUs (AMD EPYC)."]}}